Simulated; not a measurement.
{"formula": "Sc3MgRu2", "space_group": "P4/mmm", "property": "electric field gradients and quadrupole couplings", "method": {"name": "r²SCAN", "program": "dft", "known_error": "In our tests on 74 crystals, 83 quadrupole couplings of various elements lay typically 10% from the measured ones, and within 25% four times in five, though small ones can be far off."}, "notes": ["The gradients are for atoms at rest. Vzz is the tensor's principal value of largest size. A coupling is the size of eQVzz/h, for the isotope's tabulated quadrupole moment Q (Stone, IAEA, INDC(NDS)-0833, 2021). A site's number counts its element's sites in the structure's order."], "caution": "Some of these results are doubtful; see the notes after them.", "structure": {"cell": {"a": 3.243, "c": 10.777}, "sites": [["Sc", "1a", 0, 0, 0], ["Sc", "2g", 0, 0, 0.2852], ["Mg", "1d", 0.5, 0.5, 0.5], ["Ru", "2h", 0.5, 0.5, 0.1528]], "relaxed_in": "r²SCAN", "starting_structure": "a calculated one from the Materials Project"}, "values": {"sites": {"Sc1": {"Vzz_1e21_V_per_m2": -0.34, "asymmetry": 0.0, "Vzz_axis": "along c (towards a neighbouring Sc)", "isotope": "45Sc", "quadrupole_coupling_size_MHz": 1.81, "highest_NQR_line_MHz": 0.388}, "Sc2": {"Vzz_1e21_V_per_m2": 2.14, "asymmetry": 0.0, "Vzz_axis": "along c", "isotope": "45Sc", "quadrupole_coupling_size_MHz": 11.4, "highest_NQR_line_MHz": 2.43}, "Mg": {"Vzz_1e21_V_per_m2": -0.39, "asymmetry": 0.0, "isotope": "25Mg", "quadrupole_coupling_size_MHz": 1.86, "highest_NQR_line_MHz": 0.558}, "Ru": {"Vzz_1e21_V_per_m2": 3.15, "asymmetry": 0.0, "isotope": "101Ru", "quadrupole_coupling_size_MHz": 35.1, "highest_NQR_line_MHz": 10.5}}}, "ground_state": {"method": "r²SCAN", "program": "dft", "energy_above_hull_meV_per_atom": 0, "magnetic_order": "none"}, "notes_on_the_results": {"notes": ["At Sc1, a coarser mesh of k-points changes the gradient by 7%.", "At Mg and Ru, a coarser mesh of k-points may change the gradient by up to a quarter, or by 0.04 × 10²¹ V/m² where it is small."]}, "run_times": {"this_property": ["r²SCAN single point with electric field gradients (6 atoms, 3,380 k-points): 12 s on 16 vCPUs (Intel Xeon).", "r²SCAN single point with electric field gradients (6 atoms, 1,568 k-points): 18 s on 4 vCPUs (Intel Xeon).", "Together these used 4.4 vCPU-minutes."]}}